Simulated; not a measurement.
{"material": "amorphous In₇₈Ga₁₃Hf₉ oxide", "family": "amorphous oxide semiconductors", "design": {"base": "In", "second": "Ga", "second_percent": 13, "third": "Hf", "third_percent": 9, "fourth": null, "fourth_percent": 0}, "nominal_atomic_percent": {"Ga": 5.11, "Hf": 3.54, "In": 30.65, "O": 60.71}, "method": "The learned potential PET-MAD-S 1.6 cooled 6 melts of about 100 atoms (starting temperature 3000 to 3400 K) at 66 to 680 K/ps, with its pressure corrected to DFT's, to 45% of their starting temperature, and then to 300 K in a few ps. r²SCAN+rVV10 then relaxed each glass's atoms and volume at 0 K. Springs kept the hot anions from pairing. So fast a quench leaves more disorder than a real glass has, and the composition may really crystallise or unmix. VASP then calculated the cells in r²SCAN+rVV10 at one k-point, without spin. A cell counts as relaxed if no force is over 0.15 eV/Å. A learned potential proposes how the ions follow a strain or a field, and directions in which it slides are pinned. That can leave one cell's modulus a fifth too high. The moduli are Voigt's averages, an upper bound. Neighbours are counted within 1.32 times the cation's usual distance to its three nearest anions, and their means are over the cations. The mean bond length averages each kind of bond's median. The formation energy is from the elements' crystals and molecules, whose runs had their own cutoff and k-meshes, with no correction. The electrons' responses are plain r²SCAN's. ε∞ is from our DFT code, by perturbation theory on a 3×3×3 mesh, with the cells as VASP had relaxed them. The ions' part of κ is VASP's, with Born charges from a finite field at one k-point. The spectrum is VASP's, of independent electrons on a 3×3×3 mesh, with the empty bands raised by HSE06's shift. Tauc's line is fitted where α is 30,000 to 200,000 per cm, and no gap is given where it ends well below the cells' lowest transitions. The index is at 633 nm, from our DFT code's ε∞, with that spectrum's dispersion.", "check_against_measurements": {"summary": "Against measurements on dense films and bulk glasses of oxides and oxynitrides, this method's mean error, and its root-mean-square error in a change, were: density 1% low and 5% (45 cases); Young's modulus 18% low and 21% (29 cases); index 1% high and 3% (34 cases); dielectric constant κ 3% low and 37% (76 cases); Tauc gap 13% low and 23% (31 cases, and 1 with no value). Over amorphous materials of all sorts, they were 1% high and 2% for 50 bond lengths, and 1% high and 13% for 53 coordination numbers. No formation energy or thermal conductivity was compared. Those cases had ε∞ from VASP's finite field at one k-point, so the index and κ with our DFT code's ε∞ haven't been compared with measurements.", "properties": {"density": {"bar": "met", "least_change_taken_as_resolved": "12%"}, "Young's modulus": {"bar": "missed, with an error in a change of 21% (23% among films), against a bar of 11% and 64% for predicting no change", "least_change_taken_as_resolved": "26%"}, "refractive index": {"bar": "missed, with an error in a change of 4.1% among films, against a bar of 3.5% and 19% for predicting no change", "least_change_taken_as_resolved": "7%"}, "dielectric constant κ": {"bar": "missed, with an error in a change of 37% (45% among films), against a bar of 15% and 90% for predicting no change", "least_change_taken_as_resolved": "57%"}, "mean bond length": {"bar": "missed, with an error in a change of 2.7% among films, against a bar of 2% and 22% for predicting no change", "least_change_taken_as_resolved": "4%"}, "mean coordination number": {"bar": "missed, with an error in a change of 13% (15% among films), against a bar of 10% and 69% for predicting no change", "least_change_taken_as_resolved": "17%"}}}, "density_g_per_cm3": {"mean": 6.969, "standard_error": 0.064, "cells": 6}, "youngs_modulus_gpa": {"mean": 119.097, "standard_error": 4.242, "cells": 5}, "refractive_index": {"mean": 2.145, "standard_error": 0.005, "cells": 4}, "static_dielectric_constant": {"mean": 15.252, "standard_error": 0.442, "cells": 4}, "mean_coordination": {"mean": 5.637, "standard_error": 0.035, "cells": 6}, "mean_bond_length_angstrom": {"mean": 2.13, "standard_error": 0.003, "cells": 6}, "formation_energy_ev_per_atom": {"mean": -2.01, "standard_error": 0.017, "cells": 6}, "reuss_lower_bound_on_youngs_modulus_gpa": 107.958, "neighbours": {"Ga": {"O": {"number": 4.484, "median_distance_angstrom": 1.904}}, "Hf": {"O": {"number": 6.286, "median_distance_angstrom": 2.103}}, "In": {"O": {"number": 5.757, "median_distance_angstrom": 2.163}}, "O": {"Ga": {"number": 0.38, "median_distance_angstrom": 1.904}, "Hf": {"number": 0.361, "median_distance_angstrom": 2.103}, "In": {"number": 2.91, "median_distance_angstrom": 2.163}}}, "notes_on_the_results": {"remarks": ["2 of the 6 melts showed Bragg peaks at first, and ended amorphous only when cooled again, faster.", "Cell 6 gave no elastic constants. They came out unstable, which this method's noise can cause.", "HSE06's highest filled and lowest empty levels at Γ, which may be a defect's, lie 2.54, 2.33, 2.35, 2.45 eV apart in the cells. It puts the six levels on each side of the gap 1.07 eV further apart, on average, than r²SCAN does.", "No Tauc gap is given, since the fitted line ends below the cells' lowest transitions.", "The cells' own indices are 2.151, 2.140, 2.156, 2.132, and those cells' mean density is 7.001 g/cm³."]}, "run_times": ["r²SCAN response to a field in our DFT code, 4 runs (99 to 102 atoms): 31 to 38 s each on one H100."]}